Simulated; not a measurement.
{"formula": "BaHo2NiO5", "space_group": "Immm", "property": "electric field gradients and quadrupole couplings", "method": {"name": "r²SCAN+U (U = 2.4 eV on Ni)", "program": "our DFT code", "known_error": "In our tests on 74 crystals, none a known magnet or with a U, 83 quadrupole couplings lay typically 10% from the measured ones, but small ones can be far off, and in four salts with nearly degenerate d orbitals Fe's Mössbauer splittings were mostly 1.6 to 3 times too large."}, "notes": ["The gradients are for atoms at rest. Vzz is the tensor's principal value of largest size. A coupling is the size of eQVzz/h, for the isotope's tabulated quadrupole moment Q (Stone, IAEA, INDC(NDS)-0833, 2021). A site's number counts its element's sites in the structure's order.", "The gradient at Ni is less sure than the known error says. In our repeats of gradients over 0.3 × 10²¹ V/m² that passed our other checks, our DFT code's and VASP's sizes differed by over a quarter at 17 of 48 sites of Ni and 12 of 44 of Ir, against 4% of all others.", "The gradients are those of the magnetic state, whose order, uneven filling of the orbitals or slight distortion can give a site a gradient or an asymmetry that the structure's symmetry forbids. Where it makes a site's atoms differ, the largest is given. An NQR line leaves out the hyperfine field of that order, which would split it.", "Any hyperfine field from the 4f moments of Ho is left out.", "The remaining notes are on the crystal's structure and ground state.", "Ho is calculated as trivalent, with its 4f electrons held in the core, so their moment and levels are left out. Its PAW file is pslibrary's, regenerated with an added f projector that was set by agreement with VASP.", "In our tests on oxides of divalent Mn or Ni, the gap in r²SCAN with a U was mostly too narrow, by up to 1.8 eV.", "r²SCAN+U can choose the wrong magnetic order, or give one to a crystal that really has none."], "structure": {"cell": {"a": 3.756, "b": 5.73, "c": 11.287}, "sites": [["Ba", "2a", 0, 0, 0], ["Ho", "4j", 0.5, 0, 0.297], ["Ni", "2c", 0.5, 0.5, 0], ["O", "2d", 0.5, 0, 0.5], ["O", "8l", 0, 0.2398, 0.3497]], "relaxed_in": "r²SCAN+U (U = 2.4 eV on Ni)", "starting_structure": "a measured one from the Crystallography Open Database"}, "values": {"sites": {"Ba": {"Vzz_1e21_V_per_m2": -11.2, "asymmetry": 0.72, "isotope": "137Ba", "quadrupole_coupling_size_MHz": 64.1, "highest_NQR_line_MHz": 34.7}, "Ho": {"Vzz_1e21_V_per_m2": null}, "Ni": {"Vzz_1e21_V_per_m2": -13.4, "asymmetry": 0.04, "isotope": "61Ni", "quadrupole_coupling_size_MHz": 52.7, "highest_NQR_line_MHz": 26.3}, "O1": {"Vzz_1e21_V_per_m2": 5.78, "asymmetry": 0.04, "Vzz_axis": "along a (towards a neighbouring Ni)", "isotope": "17O", "quadrupole_coupling_size_MHz": 3.58, "highest_NQR_line_MHz": 1.07}, "O2": {"Vzz_1e21_V_per_m2": -1.54, "asymmetry": 0.66, "Vzz_axis": "at 66° to its shortest bond (to Ni)", "isotope": "17O", "quadrupole_coupling_size_MHz": 0.953, "highest_NQR_line_MHz": 0.267}}}, "ground_state": {"method": "r²SCAN+U", "program": "our DFT code", "energy_above_hull_meV_per_atom": 9, "magnetic_order_without_4f_moments": "antiferromagnetic"}, "notes_on_the_results": {"notes": ["In 10²¹ V/m², Vzz comes out as −14.0 (asymmetry 0.54) at Ho. That isn't given as a value, since the 4f electrons are frozen as a round shell, which leaves out their own gradient.", "By Löwdin's projections, O1's p orbital along the axis of Vzz holds 1.65 electrons, and the two across it 1.74 each on average; O2's p orbital along the axis of Vzz holds 1.69 electrons, and the two across it 1.67 each on average. These counts move charge from anions to cations, so they compare only between sites with like neighbours, and to about 0.03 electron. In our tests an imbalance of under 0.2 electron followed the gradient poorly."]}, "run_times": {"this_property": ["Our DFT code, r²SCAN+U single point with electric field gradients (18 atoms, 200 k-points, spin-polarised): 21 s on 16 vCPUs (AMD EPYC).", "Our DFT code, r²SCAN+U single point (18 atoms, 200 k-points, spin-polarised): 25 s on 16 vCPUs (AMD EPYC).", "Together these used 12 vCPU-minutes."]}}